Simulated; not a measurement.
{"formula": "Y2Ru3Ge5", "space_group": "Ibam", "property": "optical response and colour of a metal", "method": {"name": "r²SCAN", "program": "dft", "known_error": "In our tests on 21 metals, its reflectance near 633 nm missed the measured one by 4 percentage points in the median, but by 19 to 28 in copper, TiN and AuAl₂, and in an earlier test by 38 in VN."}, "notes": ["The spectrum is that of independent particles, without local fields or spin–orbit coupling. The free electrons' damping isn't calculated, but taken as 0.1 eV. The transitions between bands are smeared by 0.1 eV, and their lifetimes, which would smooth peaks and dips, are left out.", "A reflectance is a flat surface's at normal incidence, and the colour is that of its mirror reflection in daylight. They and ε are means over polarisations. The film is free-standing and has that mean ε, and the sunlight is AM1.5G. The sphere is far smaller than the wavelength, and a value for a range is a mean over photon energy.", "The lowest plasmon is taken as the first energy at which ε₁ rises through zero with an ε₂ under 2, or under 5 if that zero is sharp. The strongest peak of energy loss can lie far higher. Over 8 eV ε₁ often grazes zero, so the plasmon can be many eV wide, and another zero could have counted. Its energy hasn't been tested against measurement."], "caution": "The crystal's structure or ground state is in some doubt; see the notes after the results.", "structure": {"cell": {"a": 9.82, "b": 12.41, "c": 5.753}, "sites": [["Y", "8j", 0.2311, 0.3613, 0], ["Ru", "4a", 0, 0, 0.25], ["Ru", "8j", 0.0923, 0.6469, 0], ["Ge", "4b", 0.5, 0, 0.25], ["Ge", "8g", 0, 0.208, 0.25], ["Ge", "8j", 0.1741, 0.0889, 0]], "relaxed_in": "r²SCAN", "starting_structure": "a calculated one from the Materials Project"}, "values": {"unscreened_plasma_energy_of_free_electrons_eV": 1.55, "least_unscreened_plasma_energy_over_polarisations_eV": 0.86, "polarisation_of_plasmon_and_onset": "along c", "lowest_plasmon_eV": 18.41, "interband_onset_eV": null, "reflectance_percent": {"450 nm": 44, "550 nm": 45, "633 nm": 43, "650 nm": 44}, "permittivity_at_633_nm": {"ε1": 10, "ε2": 15}, "interband_ε2": {"0.5 eV": 29, "0.75 eV": 32, "1 eV": 26, "1.25 eV": 19, "1.5 eV": 18, "2 eV": 15, "3 eV": 15, "5 eV": 11}, "colour_CIELAB": {"L*": 73, "a*": -2, "b*": 1, "C*": 2}, "sunlight_absorbed_by_an_opaque_piece_percent": 52, "daylight_through_a_10_nm_film_percent": 26, "width_of_hyperbolic_range_eV": 0.0, "absorption_of_a_small_sphere_in_water_um2_per_um3": {"400 to 700 nm": 10, "700 to 1350 nm": 5.0}, "mean_interband_ε2_from_800_to_2500_nm": 25}, "ground_state": {"method": "r²SCAN", "program": "dft", "energy_above_hull_meV_per_atom": 0, "magnetic_order": "none"}, "notes_on_the_results": {"notes": ["The free electrons' plasma energy is 1.55 eV (1.5 along a, 0.9 along b and 2.0 along c). The plasmon is given for light polarised along c, where the crystal conducts best. That polarisation's ε₁ first rises through zero at 0.40 eV, but with an ε₂ of 41 that is too damped to count as a plasmon. The lowest zero that is sharp, or has little loss, is the plasmon at 18.41 eV.", "For light polarised along c, the ε₂ of the transitions between bands is already over 1 at 0.3 eV, the lowest energy that is looked at, so no onset is given. A clear window, in which it stays under 1 just above the plasmon, is looked for only where the plasmon lies under 5 eV.", "At 633 nm, depending on the polarisation, it reflects 41% along a, 49% along b and 40% along c, a contrast of 10 points by the unrounded values.", "The absorption of a small sphere of it in water has no strong, clear peak between 0.5 and 5 eV, but rises to 43 μm² per μm³ by 5 eV. The sphere's plasmon needs ε₁ near −3.5 and a small ε₂.", "From 4.56 eV to 5.89 eV, ε₁ is negative for one polarisation and positive for another, and that is the widest of several such stretches. But to count as hyperbolic it has to be larger in size than ε₂ in both, and no such range is 0.05 eV wide. Within that stretch it comes nearest at 4.92 eV, where ε is 1.6 + 11i along a, −1.7 + 12i along b and 0.34 + 12i along c.", "The remaining notes are on the crystal's structure and ground state.", "Learned potentials relaxed some other structures of this formula and put them higher, and DFT didn't calculate them, so one may still be lower."]}, "run_times": {"this_property": ["r²SCAN single point with independent-particle optics (20 atoms, 192 k-points, 153 empty bands): 54 min on 16 vCPUs (AMD EPYC)."]}}